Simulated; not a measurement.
{"formula": "Pd8BiTe2", "space_group": "C2/m", "property": "orbital make-up of the electronic states", "method": {"name": "r²SCAN, with Löwdin's projections of the states", "program": "our DFT code", "known_error": "In our tests on 61 crystals, our DFT code and VASP agreed within 0.05 eV on a centre and 1 point on a share nine times in ten, but another choice of orbitals often changes a share by 10 to 60% of itself, and typically moves a centre by 0.1 eV, or by 0.3 for an early metal's d and 0.7 for a metal's p."}, "notes": ["Our DFT code projects the states on free atoms' orbitals, made orthogonal by Löwdin's method, and our own script averages over energy, so counts and shares are approximate.", "A shell's centre is the mean energy of the middle 80% of its filled states, over all its element's atoms, and its marks are the means around their 10% and 90% points. Its count includes its share of the bonds, so a formally empty shell has one too.", "Energies are from the Fermi level, and states are counted down to −12 eV, or −17 for Bi 6s, Bi 6p, Te 5s and Te 5p. A shell may have gaps between its marks, so its centre is a mean and needn't be a level. Weight in a distant band can pull a mark far out, and the centre too.", "Densities of states are of both spins, and are converged to about 5%, except beside narrow peaks and in dips. Those at the Fermi level are averaged over about 0.1 eV, so beside a steep edge they take in its tail.", "The rest of the states lies in shells that aren't named, such as most elements' outer s, or in no orbital, as between the atoms. Most metals' empty p shells aren't projected on, so their neighbours' counts and shares take in part of that weight.", "These states are calculated without spin–orbit coupling, which would split Bi 6p and Te 5p."], "structure": {"cell": {"a": 15.391, "b": 4.164, "c": 6.367, "beta": 108.33}, "sites": [["Pd", "4i", 0.0868, 0, 0.4592], ["Pd", "4i", 0.1816, 0, 0.9284], ["Pd", "4i", 0.3596, 0, 0.8001], ["Pd", "4i", 0.462, 0, 0.2654], ["Bi", "2a", 0, 0, 0], ["Te", "4i", 0.3055, 0, 0.342]], "relaxed_in": "r²SCAN", "starting_structure": "a calculated one from the Alexandria database"}, "values": {"filled_shells": {"Pd 4d": {"electrons_per_atom": 9.3, "centre_eV": -2.84, "lower_mark_eV": -4.8, "upper_mark_eV": -1.2}, "Bi 6s": {"electrons_per_atom": 1.7, "centre_eV": -11.48, "lower_mark_eV": -12.3, "upper_mark_eV": -3.2}, "Bi 6p": {"electrons_per_atom": 3.0, "centre_eV": -4.47, "lower_mark_eV": -6.1, "upper_mark_eV": -1.2}, "Te 5s": {"electrons_per_atom": 1.8, "centre_eV": -12.45, "lower_mark_eV": -13.4, "upper_mark_eV": -4.8}, "Te 5p": {"electrons_per_atom": 4.0, "centre_eV": -4.85, "lower_mark_eV": -6.6, "upper_mark_eV": -1.0}}, "states_at_the_fermi_level_per_eV_per_atom": 0.41, "mean_states_per_eV_per_atom_in_ranges_from_the_fermi_level": {"−1.5 to 0 eV": 0.85, "−0.3 to 0 eV": 0.34, "0 to 0.3 eV": 0.53, "0 to 1.5 eV": 0.42}, "shares_at_the_fermi_level_percent": {"Pd 4d": 51, "Te 5p": 20, "Bi 6p": 11, "Te 5s": 3, "Bi 6s": 1, "the rest": 13}, "states_at_the_fermi_level_per_eV_per_atom_of_its_element": {"Pd 4d": 0.29, "Bi 6s": 0.062, "Bi 6p": 0.48, "Te 5s": 0.073, "Te 5p": 0.45}}, "ground_state": {"method": "r²SCAN", "program": "our DFT code", "energy_above_hull_meV_per_atom": 19, "magnetic_order": "none"}, "notes_on_the_results": {"notes": ["Within 1.5 eV of the Fermi level the density of states, per eV and atom and averaged over about 0.1 eV, is highest (1.54) at −1.45 eV. Within 1.5 eV of the Fermi level it is lowest (0.14) at the upper end of that range."]}, "run_times": {"this_property": ["Our DFT code, r²SCAN single point with density of states (11 atoms, 486 k-points, 2,816-point k-mesh for the density of states): 84 s on 16 vCPUs (AMD EPYC)."]}}